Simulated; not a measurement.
{"material": "amorphous Y₀.₇Zr₀.₃O₁.₆₅ on Si", "family": "amorphous insulators on silicon, germanium and other cubic channels", "design": {"channel": "Si", "host": "Y", "guest": "Zr", "share": 0.3, "nitrogen": 0}, "what": "one periodic stack of amorphous Y₀.₇Zr₀.₃O₁.₆₅ and Si(001), with two interfaces", "formula": "Y28Zr12O82Si88", "method": "A stack is periodic, with two abrupt interfaces on Si(001), and has no native oxide, interlayer, hydrogen or fixed charge. The insulator has just enough extra anions to take the electrons of the faces' cut bonds. The insulator was melted and quenched between the faces by the learned potential PET-MAD, with every mass set to 25 u, under restraints that keep the channel whole, its back bonds free of anions, the anions apart and the film unpolarised. Then r²SCAN relaxed it for up to about eight steps at one k-point, with the channel's inner planes held, and lined up the two sides by the potentials at their atoms. The insulator's edges are medians over 6 cells of the glass alone, which PET-MAD quenched and r²SCAN relaxed. They are from PBE0 with 1/ε∞ of exact exchange, in one snapshot of PET-MAD's zero-point and 300 K vibrations. The channel's edges are HSE06's at r²SCAN's lattice, with the valence edge raised as spin–orbit coupling raises r²SCAN's. The code is our DFT code, but for the channel's lattice and spin–orbit shift and the glass's ε∞, which are VASP's.", "check_against_measurements": {"summary": "This method failed its check, against internal photoemission from one group on 12 channels and photoemission from seven groups on silicon. Between channels, a change in the insulator's conduction edge over the channel's valence edge was 0.68 eV off (root mean square), where 0.5 was allowed and predicting no change gives 0.70. A change of insulator was 0.69 eV off for electrons, against 0.64, and 0.87 for holes, against 0.92. Without silica, both were about twice as far off as predicting no change. Against internal photoemission, the conduction edges of insulators other than silica lay 0.5 eV too low on silicon, on average, and 0.5 eV too high on germanium. Barriers for holes were 0.7 eV too high on average, and Al₂O₃'s and HfO₂'s on silicon 0.9 to 2.3 eV too high. Nine of the alloy channels weren't compared, SiGe among them. The channel's gap, which the barrier for electrons subtracts, is unchecked, as are the density, the permittivity and the bonds.", "properties": {}}, "caveats": ["The potential feels no long-range field, and it sets where the ions near the interface end up, and so the interface's dipole. Melting eight pairs again in r²SCAN moved their mean barriers by up to 0.7 eV, and the standard errors leave that out.", "A stack has a gap if r²SCAN gives it over 0.3 eV at its one k-point. The others are averaged in, and the mean is unsound if they are the majority.", "By our own rule, a cell is partly crystallised if its cations' strongest Bragg peak is over half a perfect crystal's. Glassy ones have 0.15 to 0.4 of it, and some lie between.", "The hybrid's gaps of these glasses can miss those of real films by about 2 eV either way. Silica's is 9.9 eV against a measured 8.9 (Afanas'ev and Stesmans, 2000)."], "against_photoemission": "This very pair wasn't compared. In the check's Y₂O₃ on Si, the insulator's conduction edge over the channel's valence edge is 0.13 eV below the median of 2 series of measurements (whose values span 0.4 eV), and the barrier for holes is 0.14 eV below the median of 2 series of measurements (whose values span 0.8 eV). This design may miss by another amount.", "this_stack": {"electron_barrier_ev": 1.694, "hole_barrier_ev": 3.221, "r2scan_gap_at_one_k_point_ev": 1.185}, "mean_of_all_stacks": {"electron_barrier_ev": 1.788, "hole_barrier_ev": 3.127, "percent_with_a_gap": 100.0}, "partly_crystallised": false, "strongest_bragg_peak_of_the_cations": 0.395, "mean_atom_of_the_channel_faces": {"bonds_to_insulator_anions": 2.0, "bonds_to_insulator_cations": 0.0, "bonds_along_the_face": 0.0, "share_with_under_four_bonds": 0.0}, "largest_force_left_ev_angstrom": 0.059, "quench_ps": 13.8, "structure_from_learned_potential": {"lattice_angstrom": [[10.88, 0.0, 0.0], [0.0, 10.88, 0.0], [0.0, 0.0, 30.703]], "sites_fractional": [["Si", 0.0086, 0.045, 0.451], ["Si", 0.241, 0.2247, 0.4397], ["Si", 0.0471, 0.5343, 0.4472], ["Si", 0.2268, 0.7664, 0.4434], ["Si", 0.5312, 0.0269, 0.4412], ["Si", 0.73, 0.2488, 0.444], ["Si", 0.5133, 0.534, 0.446], ["Si", 0.7287, 0.7384, 0.4453], ["Si", 0.137, 0.3833, 0.4009], ["Si", 0.3785, 0.1189, 0.3961], ["Si", 0.1045, 0.8909, 0.4011], ["Si", 0.3741, 0.6458, 0.4015], ["Si", 0.6149, 0.3838, 0.4008], ["Si", 0.8772, 0.144, 0.4006], ["Si", 0.6307, 0.8781, 0.3977], ["Si", 0.882, 0.6275, 0.4047], ["Si", 0.0063, 0.2602, 0.3553], ["Si", 0.2465, 0.9952, 0.3546], ["Si", 0.996, 0.7524, 0.356], ["Si", 0.259, 0.5074, 0.3557], ["Si", 0.4999, 0.2534, 0.3543], ["Si", 0.7587, 0.0065, 0.3554], ["Si", 0.5022, 0.7559, 0.3541], ["Si", 0.7535, 0.5019, 0.3574], ["Si", 0.125, 0.125, 0.3101], ["Si", 0.375, 0.375, 0.3101], ["Si", 0.125, 0.625, 0.3101], ["Si", 0.375, 0.875, 0.3101], ["Si", 0.625, 0.125, 0.3101], ["Si", 0.875, 0.375, 0.3101], ["Si", 0.625, 0.625, 0.3101], ["Si", 0.875, 0.875, 0.3101], ["Si", 0.0, 0.0, 0.2658], ["Si", 0.25, 0.25, 0.2658], ["Si", 0.0, 0.5, 0.2658], ["Si", 0.25, 0.75, 0.2658], ["Si", 0.5, 0.0, 0.2658], ["Si", 0.75, 0.25, 0.2658], ["Si", 0.5, 0.5, 0.2658], ["Si", 0.75, 0.75, 0.2658], ["Si", 0.125, 0.375, 0.2215], ["Si", 0.375, 0.125, 0.2215], ["Si", 0.125, 0.875, 0.2215], ["Si", 0.375, 0.625, 0.2215], ["Si", 0.625, 0.375, 0.2215], ["Si", 0.875, 0.125, 0.2215], ["Si", 0.625, 0.875, 0.2215], ["Si", 0.875, 0.625, 0.2215], ["Si", 0.0, 0.25, 0.1772], ["Si", 0.25, 0.0, 0.1772], ["Si", 0.0, 0.75, 0.1772], ["Si", 0.25, 0.5, 0.1772], ["Si", 0.5, 0.25, 0.1772], ["Si", 0.75, 0.0, 0.1772], ["Si", 0.5, 0.75, 0.1772], ["Si", 0.75, 0.5, 0.1772], ["Si", 0.125, 0.125, 0.1329], ["Si", 0.375, 0.375, 0.1329], ["Si", 0.125, 0.625, 0.1329], ["Si", 0.375, 0.875, 0.1329], ["Si", 0.625, 0.125, 0.1329], ["Si", 0.875, 0.375, 0.1329], ["Si", 0.625, 0.625, 0.1329], ["Si", 0.875, 0.875, 0.1329], ["Si", 0.9951, 0.0026, 0.0903], ["Si", 0.2505, 0.2477, 0.088], ["Si", 0.9997, 0.5003, 0.0875], ["Si", 0.2492, 0.7507, 0.0853], ["Si", 0.4954, 0.0035, 0.0865], ["Si", 0.7443, 0.2552, 0.0866], ["Si", 0.4947, 0.5062, 0.0858], ["Si", 0.7479, 0.7513, 0.0897], ["Si", 0.1197, 0.3667, 0.0438], ["Si", 0.3716, 0.1275, 0.0394], ["Si", 0.1212, 0.8875, 0.0452], ["Si", 0.3624, 0.6206, 0.0357], ["Si", 0.6248, 0.3872, 0.0406], ["Si", 0.8623, 0.1145, 0.0451], ["Si", 0.619, 0.8704, 0.0448], ["Si", 0.8728, 0.6296, 0.0451], ["Si", 0.9972, 0.2266, 0.0033], ["Si", 0.2137, 0.0292, 0.9955], ["Si", 0.9821, 0.7738, 0.0039], ["Si", 0.258, 0.4545, 0.9926], ["Si", 0.4879, 0.2714, 0.9975], ["Si", 0.7633, 0.9654, 0.999], ["Si", 0.5126, 0.7383, 0.9966], ["Si", 0.7321, 0.5402, 0.996], ["O", 0.6598, 0.1489, 0.8465], ["O", 0.4428, 0.7384, 0.5561], ["Y", 0.5953, 0.1649, 0.6968], ["Y", 0.2142, 0.7831, 0.8088], ["O", 0.8788, 0.8732, 0.9823], ["O", 0.3119, 0.9574, 0.5885], ["O", 0.4871, 0.0332, 0.6542], ["O", 0.3656, 0.7166, 0.8597], ["Zr", 0.6762, 0.8598, 0.7298], ["Y", 0.9977, 0.8985, 0.902], ["O", 0.771, 0.3115, 0.489], ["O", 0.8389, 0.934, 0.7718], ["O", 0.5305, 0.7935, 0.6978], ["O", 0.2594, 0.4911, 0.5625], ["O", 0.038, 0.8402, 0.6972], ["Zr", 0.183, 0.2315, 0.7023], ["O", 0.7979, 0.5203, 0.9496], ["O", 0.2628, 0.8413, 0.4879], ["Zr", 0.0101, 0.6558, 0.7158], ["O", 0.7539, 0.809, 0.4903], ["Y", 0.735, 0.1944, 0.9223], ["O", 0.5596, 0.0031, 0.7517], ["Y", 0.495, 0.049, 0.8204], ["O", 0.9283, 0.6927, 0.8771], ["O", 0.4855, 0.8056, 0.9492], ["O", 0.4734, 0.1777, 0.5628], ["Zr", 0.3669, 0.6648, 0.7051], ["O", 0.9849, 0.0588, 0.6173], ["O", 0.0528, 0.9644, 0.8364], ["O", 0.1476, 0.6444, 0.4631], ["O", 0.9844, 0.4535, 0.8824], ["O", 0.8424, 0.2516, 0.7965], ["O", 0.0458, 0.7285, 0.9595], ["Y", 0.702, 0.981, 0.5194], ["O", 0.8916, 0.8422, 0.6195], ["Zr", 0.5436, 0.4896, 0.6476], ["O", 0.2036, 0.3589, 0.7502], ["Y", 0.1792, 0.525, 0.6291], ["Y", 0.812, 0.6645, 0.6277], ["O", 0.3754, 0.3643, 0.9823], ["Y", 0.3371, 0.1494, 0.6222], ["O", 0.6455, 0.1236, 0.4568], ["Y", 0.3208, 0.0296, 0.5234], ["O", 0.1381, 0.1251, 0.4603], ["O", 0.1664, 0.7923, 0.8854], ["O", 0.0339, 0.707, 0.7808], ["Y", 0.4062, 0.3473, 0.7643], ["O", 0.7375, 0.2046, 0.6443], ["Y", 0.5164, 0.6403, 0.8227], ["O", 0.362, 0.1898, 0.8068], ["O", 0.7926, 0.6031, 0.5595], ["O", 0.9882, 0.2446, 0.7036], ["Y", 0.0103, 0.338, 0.7753], ["O", 0.9213, 0.4905, 0.7367], ["O", 0.3141, 0.9988, 0.8606], ["Y", 0.0964, 0.61, 0.9074], ["Y", 0.8549, 0.7582, 0.8129], ["Y", 0.8617, 0.4395, 0.5328], ["O", 0.2136, 0.1768, 0.5592], ["Y", 0.9633, 0.0126, 0.7192], ["O", 0.3768, 0.1958, 0.7125], ["Y", 0.0103, 0.1627, 0.5598], ["O", 0.462, 0.5007, 0.4946], ["O", 0.0119, 0.47, 0.492], ["O", 0.5121, 0.2984, 0.6417], ["O", 0.6264, 0.6447, 0.9837], ["O", 0.9465, 0.0354, 0.4991], ["Y", 0.0483, 0.2785, 0.9059], ["Y", 0.3675, 0.9751, 0.7129], ["Y", 0.8669, 0.0735, 0.828], ["O", 0.5174, 0.4423, 0.816], ["O", 0.6645, 0.73, 0.7802], ["Y", 0.4788, 0.8429, 0.6183], ["O", 0.512, 0.5239, 0.7141], ["Zr", 0.6601, 0.8397, 0.9053], ["O", 0.9339, 0.3349, 0.5861], ["O", 0.9157, 0.279, 0.9629], ["O", 0.3108, 0.8188, 0.6706], ["Zr", 0.8092, 0.5293, 0.8836], ["O", 0.2027, 0.0564, 0.6737], ["O", 0.9192, 0.116, 0.8964], ["O", 0.6586, 0.916, 0.5861], ["O", 0.6677, 0.6721, 0.8782], ["O", 0.7285, 0.3613, 0.8828], ["O", 0.7686, 0.5101, 0.8144], ["O", 0.3749, 0.5668, 0.646], ["O", 0.1576, 0.713, 0.5964], ["Zr", 0.6296, 0.2438, 0.5897], ["O", 0.2814, 0.9464, 0.777], ["Zr", 0.8027, 0.9997, 0.6214], ["O", 0.185, 0.4646, 0.9463], ["Y", 0.8926, 0.3606, 0.6574], ["O", 0.9773, 0.5551, 0.6511], ["O", 0.0907, 0.1207, 0.7611], ["Y", 0.1288, 0.8824, 0.6334], ["O", 0.706, 0.9914, 0.9501], ["O", 0.5661, 0.2196, 0.9576], ["O", 0.1092, 0.1378, 0.9791], ["O", 0.806, 0.7106, 0.7079], ["O", 0.7262, 0.4747, 0.668], ["Y", 0.3746, 0.3545, 0.5366], ["Y", 0.5968, 0.6206, 0.5441], ["O", 0.1842, 0.6092, 0.7007], ["Zr", 0.6799, 0.3298, 0.8176], ["O", 0.5009, 0.9805, 0.4908], ["Y", 0.7209, 0.5435, 0.7379], ["O", 0.7688, 0.1242, 0.5644], ["O", 0.5301, 0.9033, 0.8708], ["O", 0.3604, 0.6794, 0.7712], ["O", 0.0986, 0.239, 0.8394], ["O", 0.5944, 0.4186, 0.5715], ["O", 0.6036, 0.6501, 0.6181], ["O", 0.3295, 0.2498, 0.4808], ["O", 0.8027, 0.8997, 0.8676], ["O", 0.2074, 0.3177, 0.6464], ["Y", 0.2606, 0.6812, 0.5398], ["O", 0.6292, 0.6279, 0.4615], ["Zr", 0.3433, 0.862, 0.9013], ["Zr", 0.1954, 0.0935, 0.8155], ["O", 0.7629, 0.9912, 0.6882], ["O", 0.248, 0.9565, 0.9513], ["O", 0.6107, 0.293, 0.7544]]}, "structure_after_r2scan": {"lattice_angstrom": [[10.88, 0.0, 0.0], [0.0, 10.88, 0.0], [0.0, 0.0, 30.703]], "sites_fractional": [["Si", 0.0432, 0.0294, 0.4519], ["Si", 0.2492, 0.2408, 0.4352], ["Si", 0.0372, 0.5224, 0.444], ["Si", 0.2276, 0.7431, 0.4412], ["Si", 0.5115, 0.0275, 0.4406], ["Si", 0.7213, 0.2333, 0.4495], ["Si", 0.511, 0.5246, 0.4472], ["Si", 0.7143, 0.7429, 0.4492], ["Si", 0.1285, 0.3811, 0.3966], ["Si", 0.3797, 0.1279, 0.3924], ["Si", 0.1178, 0.8828, 0.3994], ["Si", 0.376, 0.6329, 0.4003], ["Si", 0.6188, 0.3758, 0.4033], ["Si", 0.8801, 0.1302, 0.4086], ["Si", 0.62, 0.8774, 0.3994], ["Si", 0.8754, 0.6336, 0.4072], ["Si", 0.9978, 0.25, 0.3564], ["Si", 0.2498, 0.9969, 0.3534], ["Si", 0.9953, 0.7508, 0.3562], ["Si", 0.2558, 0.504, 0.354], ["Si", 0.5055, 0.2567, 0.3528], ["Si", 0.7564, 0.0033, 0.358], ["Si", 0.5001, 0.7525, 0.354], ["Si", 0.7524, 0.5025, 0.3587], ["Si", 0.125, 0.125, 0.3101], ["Si", 0.375, 0.375, 0.3101], ["Si", 0.125, 0.625, 0.3101], ["Si", 0.375, 0.875, 0.3101], ["Si", 0.625, 0.125, 0.3101], ["Si", 0.875, 0.375, 0.3101], ["Si", 0.625, 0.625, 0.3101], ["Si", 0.875, 0.875, 0.3101], ["Si", 0.0, 0.0, 0.2658], ["Si", 0.25, 0.25, 0.2658], ["Si", 0.0, 0.5, 0.2658], ["Si", 0.25, 0.75, 0.2658], ["Si", 0.5, 0.0, 0.2658], ["Si", 0.75, 0.25, 0.2658], ["Si", 0.5, 0.5, 0.2658], ["Si", 0.75, 0.75, 0.2658], ["Si", 0.125, 0.375, 0.2215], ["Si", 0.375, 0.125, 0.2215], ["Si", 0.125, 0.875, 0.2215], ["Si", 0.375, 0.625, 0.2215], ["Si", 0.625, 0.375, 0.2215], ["Si", 0.875, 0.125, 0.2215], ["Si", 0.625, 0.875, 0.2215], ["Si", 0.875, 0.625, 0.2215], ["Si", 0.0, 0.25, 0.1772], ["Si", 0.25, 0.0, 0.1772], ["Si", 0.0, 0.75, 0.1772], ["Si", 0.25, 0.5, 0.1772], ["Si", 0.5, 0.25, 0.1772], ["Si", 0.75, 0.0, 0.1772], ["Si", 0.5, 0.75, 0.1772], ["Si", 0.75, 0.5, 0.1772], ["Si", 0.125, 0.125, 0.1329], ["Si", 0.375, 0.375, 0.1329], ["Si", 0.125, 0.625, 0.1329], ["Si", 0.375, 0.875, 0.1329], ["Si", 0.625, 0.125, 0.1329], ["Si", 0.875, 0.375, 0.1329], ["Si", 0.625, 0.625, 0.1329], ["Si", 0.875, 0.875, 0.1329], ["Si", 0.9968, 0.9995, 0.0896], ["Si", 0.2522, 0.2447, 0.0877], ["Si", 0.0032, 0.496, 0.0873], ["Si", 0.2521, 0.7483, 0.0858], ["Si", 0.4977, 0.0005, 0.0869], ["Si", 0.7485, 0.252, 0.0865], ["Si", 0.4999, 0.5026, 0.0866], ["Si", 0.7508, 0.7478, 0.0894], ["Si", 0.1225, 0.3626, 0.0425], ["Si", 0.3748, 0.1226, 0.0396], ["Si", 0.124, 0.8816, 0.0449], ["Si", 0.3691, 0.6167, 0.0374], ["Si", 0.6302, 0.3841, 0.041], ["Si", 0.864, 0.1114, 0.0432], ["Si", 0.6199, 0.8661, 0.0448], ["Si", 0.8767, 0.6243, 0.0447], ["Si", 0.0044, 0.218, 0.001], ["Si", 0.22, 0.02, 0.9959], ["Si", 0.9849, 0.7684, 0.0036], ["Si", 0.2706, 0.4524, 0.9956], ["Si", 0.4948, 0.2656, 0.9991], ["Si", 0.7633, 0.9567, 0.9981], ["Si", 0.5186, 0.7298, 0.9969], ["Si", 0.7383, 0.534, 0.9955], ["O", 0.6607, 0.1258, 0.8466], ["O", 0.448, 0.7171, 0.5578], ["Y", 0.5951, 0.1376, 0.6969], ["Y", 0.2159, 0.7466, 0.8098], ["O", 0.8814, 0.8679, 0.9829], ["O", 0.305, 0.9316, 0.5852], ["O", 0.4856, 0.9943, 0.6602], ["O", 0.3626, 0.6927, 0.8612], ["Zr", 0.6721, 0.8369, 0.7298], ["Y", 0.9931, 0.8756, 0.9004], ["O", 0.7487, 0.2965, 0.4964], ["O", 0.8359, 0.9128, 0.7707], ["O", 0.5359, 0.7477, 0.6989], ["O", 0.2686, 0.4595, 0.5666], ["O", 0.0426, 0.8203, 0.6958], ["Zr", 0.1789, 0.2107, 0.7035], ["O", 0.804, 0.5069, 0.949], ["O", 0.2675, 0.803, 0.4877], ["Zr", 0.0094, 0.6401, 0.7139], ["O", 0.7113, 0.8116, 0.4963], ["Y", 0.737, 0.1751, 0.9229], ["O", 0.5545, 0.977, 0.7505], ["Y", 0.4924, 0.023, 0.8187], ["O", 0.9316, 0.6696, 0.875], ["O", 0.4866, 0.7918, 0.9487], ["O", 0.5211, 0.1474, 0.5625], ["Zr", 0.3707, 0.6379, 0.7081], ["O", 0.9805, 0.0416, 0.6354], ["O", 0.0517, 0.9357, 0.8309], ["O", 0.143, 0.6251, 0.4594], ["O", 0.9962, 0.4282, 0.8802], ["O", 0.8451, 0.2295, 0.7973], ["O", 0.0416, 0.7236, 0.9574], ["Y", 0.6262, 0.9719, 0.5311], ["O", 0.9024, 0.8227, 0.6146], ["Zr", 0.5466, 0.464, 0.6448], ["O", 0.1975, 0.3357, 0.7515], ["Y", 0.1812, 0.5157, 0.6298], ["Y", 0.8141, 0.6481, 0.6256], ["O", 0.3848, 0.3602, 0.9831], ["Y", 0.3755, 0.1068, 0.6171], ["O", 0.6281, 0.1138, 0.4606], ["Y", 0.2609, 0.9942, 0.5185], ["O", 0.1596, 0.1299, 0.4544], ["O", 0.1673, 0.777, 0.8852], ["O", 0.0332, 0.6741, 0.7799], ["Y", 0.4088, 0.33, 0.763], ["O", 0.7443, 0.1749, 0.647], ["Y", 0.5158, 0.6183, 0.8253], ["O", 0.3599, 0.1622, 0.8023], ["O", 0.7998, 0.5801, 0.5589], ["O", 0.9852, 0.2136, 0.7165], ["Y", 0.0026, 0.3384, 0.7794], ["O", 0.9165, 0.4647, 0.7317], ["O", 0.311, 0.9915, 0.8633], ["Y", 0.0997, 0.5936, 0.9087], ["Y", 0.8558, 0.7353, 0.8113], ["Y", 0.8697, 0.416, 0.5331], ["O", 0.2481, 0.1744, 0.5623], ["Y", 0.958, 0.9935, 0.7144], ["O", 0.3739, 0.1876, 0.7089], ["Y", 0.0679, 0.182, 0.5961], ["O", 0.4596, 0.5015, 0.4972], ["O", 0.0078, 0.4509, 0.4884], ["O", 0.5229, 0.2698, 0.6398], ["O", 0.6359, 0.6417, 0.9819], ["O", 0.0539, 0.9855, 0.5024], ["Y", 0.0498, 0.2443, 0.901], ["Y", 0.3447, 0.9667, 0.7152], ["Y", 0.8622, 0.0488, 0.827], ["O", 0.5254, 0.421, 0.8154], ["O", 0.664, 0.7046, 0.7807], ["Y", 0.4746, 0.7991, 0.6237], ["O", 0.5078, 0.4873, 0.7145], ["Zr", 0.6574, 0.816, 0.9051], ["O", 0.907, 0.3092, 0.5914], ["O", 0.9252, 0.2624, 0.9585], ["O", 0.3078, 0.8005, 0.6757], ["Zr", 0.8163, 0.5067, 0.8825], ["O", 0.2138, 0.0593, 0.6592], ["O", 0.9234, 0.087, 0.8951], ["O", 0.6452, 0.8846, 0.595], ["O", 0.672, 0.6475, 0.878], ["O", 0.7357, 0.3389, 0.8824], ["O", 0.7822, 0.4842, 0.8128], ["O", 0.38, 0.5522, 0.647], ["O", 0.17, 0.6908, 0.5946], ["Zr", 0.6654, 0.2334, 0.5904], ["O", 0.3105, 0.9036, 0.7839], ["Zr", 0.8021, 0.9739, 0.6201], ["O", 0.2036, 0.4767, 0.9495], ["Y", 0.9044, 0.3501, 0.6668], ["O", 0.9785, 0.5465, 0.651], ["O", 0.1517, 0.0557, 0.7454], ["Y", 0.1345, 0.8603, 0.6313], ["O", 0.7049, 0.9735, 0.9485], ["O", 0.5743, 0.2116, 0.9595], ["O", 0.1172, 0.1284, 0.9777], ["O", 0.8089, 0.6897, 0.7087], ["O", 0.7254, 0.4522, 0.6677], ["Y", 0.3912, 0.3295, 0.5377], ["Y", 0.6042, 0.6054, 0.543], ["O", 0.1854, 0.5877, 0.7012], ["Zr", 0.6819, 0.304, 0.8176], ["O", 0.4502, 0.9875, 0.4873], ["Y", 0.7145, 0.5261, 0.7371], ["O", 0.7653, 0.0831, 0.5654], ["O", 0.5279, 0.8757, 0.8687], ["O", 0.3583, 0.6321, 0.7741], ["O", 0.0891, 0.2, 0.8321], ["O", 0.5904, 0.4065, 0.5743], ["O", 0.6085, 0.6273, 0.6183], ["O", 0.3301, 0.2881, 0.4752], ["O", 0.8013, 0.8746, 0.8669], ["O", 0.1224, 0.3108, 0.6481], ["Y", 0.2756, 0.6459, 0.5374], ["O", 0.6283, 0.6182, 0.4612], ["Zr", 0.3418, 0.8479, 0.9014], ["Zr", 0.1989, 0.0588, 0.8116], ["O", 0.7596, 0.9583, 0.6872], ["O", 0.2578, 0.9427, 0.9528], ["O", 0.6079, 0.2581, 0.7564]]}, "definitions": "The barrier for holes is the channel's valence edge less the insulator's, and that for electrons is the insulator's conduction edge less the channel's. By our own rule, the glass's valence edge passes over one filled level for every 20 anions, which in oxides usually puts it 0.2 to 0.7 eV under the highest, and with nitrogen can put it further. Its conduction edge passes over up to as many empty levels that are spread over fewer than ten atoms.", "run_times": ["r²SCAN and HSE06 on the channel's crystal in our DFT code (8 atoms): 26 s on 16 vCPUs (Intel Xeon).", "melt, quench and vibrations of the glass with PET-MAD, 6 runs (98 atoms): 1,967 to 2,085 s each on 4 vCPUs (AMD EPYC).", "r²SCAN relaxation of the glass in our DFT code, 6 runs (98 atoms): 103 to 769 s each on 16 vCPUs (AMD EPYC, Intel Xeon).", "levels of the glass in our DFT code, once with HSE06 and twice with dielectric-dependent PBE0, 6 runs (98 atoms): 238 to 758 s each on 16 vCPUs (AMD EPYC, Intel Xeon).", "melt and quench of the insulator on the channel with PET-MAD, 10 runs (210 atoms): 757 to 1,905 s each on 16 vCPUs (AMD EPYC, Intel Xeon).", "r²SCAN relaxation of the stack in our DFT code, 10 runs (210 atoms): 91 to 333 s each on 16 vCPUs (AMD EPYC, Intel Xeon)."]}